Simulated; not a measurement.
{"formula": "Y3NpPu2N6", "space_group": "C2/m", "property": "relaxed structure and formation energy", "method": {"name": "r²SCAN", "program": "dft", "known_error": "On compounds of Pa to Cm in our tests, with or without rVV10, it missed over 50 measured formation enthalpies by 0.07 to 0.08 eV per atom and 147 volumes by 2.2% on average."}, "notes": ["A learned potential took the relaxation's first steps, and DFT finished it. No distortion of lower symmetry was looked for, except any that an order of spins or orbitals brings, so the crystal may be unstable against one.", "The values with spin–orbit coupling rest on a further run, with no atom moved and the spins started along c. All the others leave it out. With Pa to Cm we haven't tested the coupling's effect on the formation energy against measurement, and it can differ much between functionals and between programs.", "The hull is built from a list of measured and predicted phases of these elements, in the same method. Most of those were relaxed by a learned potential and then loosely by DFT, which in a few left the potential's cell as it was.", "In our tests the cohesive energies of 22 transition metals missed by 0.4 eV per atom on average, and a compound carries its elements' errors in proportion.", "In our tests the cohesive energies of Th to Cm missed by up to 1 eV per atom.", "The density takes Pu's mass number as 244.", "A label such as Y1 counts that element's sites, in the structure's order.", "Our list of phases has no other structure of this formula, so none was compared.", "A partly filled 5f shell has several states in r²SCAN, and a calculation can end in one that is up to 0.1 eV per atom above the lowest, with another gap and another ranking of the magnetic orders. In our tests, r²SCAN's volumes for metals with moments on uranium, plutonium or americium ran from 6% too small to 15% too large.", "The moments on neptunium and plutonium are the spins alone, without the orbital moment, which opposes the spin and is usually as large or larger. The real moments on neptunium and plutonium, and their order, may be quite different, and in many such metals they vanish. With five 5f electrons plutonium's real moment is about 1 μB at most, and with six it is zero, so a larger spin here doesn't mean a larger real moment.", "Neptunium and plutonium have no stable isotopes, so this crystal is radioactive.", "DFT can miss strong correlation in the 5f bands of neptunium and plutonium, so the real states at the Fermi level may be quite different.", "r²SCAN can give a metal moments that are too large, or that the real one lacks, and can choose the wrong order."], "structure": {"cell": {"a": 6.022, "b": 10.431, "c": 6.052, "beta": 109.35}, "sites": [["Y", "2a", 0, 0, 0], ["Y", "4g", 0, 0.3319, 0], ["Np", "2d", 0, 0.5, 0.5], ["Pu", "4h", 0, 0.1665, 0.5], ["N", "4i", 0.2526, 0, 0.7484], ["N", "8j", 0.2484, 0.3348, 0.7496]], "relaxed_in": "r²SCAN", "before_relaxation": {"source": "a calculated one from the Alexandria database", "space_group": "C2/m", "cell": {"a": 6.025, "b": 10.439, "c": 5.997, "beta": 109.58}, "sites": [["Y", "2a", 0, 0, 0], ["Y", "4g", 0, 0.3324, 0], ["Np", "2d", 0, 0.5, 0.5], ["Pu", "4h", 0, 0.1666, 0.5], ["N", "4i", 0.2539, 0, 0.7378], ["N", "8j", 0.2425, 0.3372, 0.7393]]}}, "values": {"formation_energy_eV_per_atom": -1.765, "energy_above_hull_meV_per_atom": null, "cohesive_energy_eV_per_atom": 6.09, "band_gap_eV": 0.0, "states_at_fermi_level_per_eV_per_atom": null, "unenhanced_sommerfeld_coefficient_mJ_per_K2_per_mol_of_atoms": null, "density_g_per_cm3": 9.96, "volume_Å3_per_atom": 14.94, "magnetic_order": "antiferromagnetic", "kind_of_order_is_decided_in_this_method": true, "net_moment_μB_per_formula_unit": 0.0, "formation_energy_with_spin_orbit_eV_per_atom": -1.776, "band_gap_with_spin_orbit_eV": 0.0, "states_at_fermi_level_with_spin_orbit_per_eV_per_atom": null, "dimensions_of_bonding": 3, "is_polar": false, "nearest_neighbours_Å": {"Np–N": 2.44, "Pu–N": 2.46, "Y–N": 2.46}, "neighbours": {"Y1": "6 N (4 at 2.46 and 2 at 2.48 Å), 6 Y (2 at 3.46 and 4 at 3.48 Å), 4 Pu at 3.49 Å and 2 Np at 3.49 Å [YN₆ octahedron]", "Y2": "6 N (2 at 2.46 and 4 at 2.47 Å), 6 Y (3 at 3.46, 2 at 3.48 and 1 at 3.51 Å), 4 Pu (2 at 3.48 and 2 at 3.49 Å) and 2 Np at 3.50 Å [YN₆ octahedron]", "Np": "6 N (2 at 2.44 and 4 at 2.45 Å), 6 Pu at 3.48 Å and 6 Y (2 at 3.49 and 4 at 3.50 Å) [NpN₆ octahedron]", "Pu": "6 N (2 at 2.46 and 4 at 2.47 Å), 3 Pu (1 at 3.47 and 2 at 3.48 Å), 3 Np at 3.48 Å and 6 Y (2 at 3.48 and 4 at 3.49 Å) [PuN₆ octahedron]", "N1": "1 Np at 2.44 Å, 2 Pu at 2.46 Å and 3 Y (2 at 2.47 and 1 at 2.48 Å)", "N2": "1 Np at 2.45 Å, 3 Y (2 at 2.46 and 1 at 2.47 Å) and 2 Pu at 2.47 Å"}, "lowest_mixture_of_other_formulas": null, "energy_above_that_mixture_meV_per_atom": null}, "notes_on_the_results": {"notes": ["Through its 6 N, each Y shares edges with 6 Y, 2 Np and 4 Pu, and corners with 2 Np and 4 Pu. Through its 6 N, Np shares edges with 6 Y and 6 Pu, and corners with 6 Y. Through its 6 N, Pu shares edges with 6 Y, 3 Np and 3 Pu, and corners with 6 Y.", "The formation energy is relative to hcp Y (ferromagnetic in r²SCAN, unlike the real metal; the moments lower that metal by about 40 meV per Y atom), α-Np, distorted δ-Pu (not its usual form, antiferromagnetic in r²SCAN, unlike the real metal) and N₂ molecules.", "No value is given for the states at the Fermi level or the Sommerfeld coefficient, since the states vary too steeply with energy there for an average to describe them."]}, "run_times": {"relaxation_and_ground_state": ["The learned potential PET-OMat, first guess at the structure, which DFT may not use (12 atoms): 15 s on 4 vCPUs (Intel Xeon).", "r²SCAN single point (12 atoms, 4×4×4 k-mesh, spin-polarised): 87 s on 4 vCPUs (Intel Xeon).", "r²SCAN single point, 15 runs (spin-polarised): from 39 s (12 atoms, 256 k-points, light settings) to 7.5 min (24 atoms, 128 k-points, light settings) on 16 vCPUs (Intel Xeon), summing to 48 min.", "r²SCAN single point, 3 runs (24 atoms, 144 k-points, spin-polarised, light settings): 6.8 to 8.2 min each on 32 vCPUs (Intel Xeon), summing to 23 min.", "r²SCAN relaxation, 2 runs (spin-polarised, 7 steps): 4.8 min (12 atoms, 240 k-points) and 6.3 min (24 atoms, 108 k-points) on 16 vCPUs (Intel Xeon).", "r²SCAN single point with band energies (24 atoms, 256 k-points, bands at 224 k-points, spin-polarised): 5.4 min on 16 vCPUs (Intel Xeon).", "r²SCAN single point with density of states (24 atoms, 75 k-points, 600-point k-mesh for the density of states, spin-polarised): 2.1 min on 16 vCPUs (Intel Xeon).", "r²SCAN+SOC single point with density of states (24 atoms, 75 k-points, 600-point k-mesh for the density of states): 33 min on 16 vCPUs (Intel Xeon).", "Together these used 39 vCPU-hours."]}}